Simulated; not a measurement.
{"material": "Sb(0001) on HfC(110) (rock salt structure)", "family": "metal films on conducting carbides and nitrides", "design": {"metal": "Sb(0001)", "substrate": "HfC(110)"}, "interface": "Sb(0001) on HfC(110) (rock salt structure)", "metal_structure": "α-arsenic", "model": "A clean film on a clean face, at 0 K. It is strained to a common cell with at least six of its atoms to a layer, and never to a smaller one or a multiple of that, even where the two lattices match, so it usually meets the face at many different sites. The work of adhesion is the work to part them, or twice the metal's surface energy if that is less. The contact angle follows from it by the Young–Dupré equation.", "method": "r²SCAN+rVV10 with PAW at 450 eV, in the DFT code. The learned potential PET-MAD searched for the face's reconstruction and the film's placing, and DFT relaxed the lowest that it found, with the ceramic's lower half held and the film's outer layers rigid. There is no dipole correction. The ceramic's surface energy is that of the lowest reconstruction that PET-MAD found in short searches of the face's smallest cell and of larger ones, by r²SCAN+rVV10, with its own PAW datasets and a smooth cutoff centred on 390 eV. It was relaxed on the slab's top, and the underside's share was taken off, so that the value is for a slab with it on both faces. A longer search might lower it. Each material's crystal, the ceramic's surface energy, the metal's and an insulator's band edges were calculated once beforehand, and aren't among this design's timed runs. The crystals and edges are from the DFT code, and a surface energy whose method isn't given above is from the DFT code.", "check_against_measurements": {"summary": "The work of adhesion was compared with published wetting, mostly read at second hand (Samsonov 1980, Xiao 1996, Nicholas 1998, Frage 2002, and others). Nearly all is of liquid drops, whose works were divided by 0.78, the median ratio of the liquids' measured tensions to the calculated surface energies. Only six pairs on these crystals were scored, too few for a verdict. Changes between Ag, Cu, Co and Ni on TiN were 0.89 J/m² off, against 1.68 for predicting none. The one change of substrate was 2.7 J/m² off, against a single doubtful angle for Co on ZrN, so the least change is supported only for a change of metal. On TiN and TiC, Ag, Cu, Co and Sn came out 0.5 to 1.2 J/m² too high. Pairs that reacted in the laboratory or were disputed were left out, though some are allowed here, such as Co on TiC. The angle was not scored, and the height is unchecked. Those six are all on the rock salt structure. Two that were found later, Cu on Mo₂C and Ag on Ti₂SnC, were missed by 0.1 and 0.2 J/m². The second was calculated to wet fully, so its value is just twice silver's surface energy. The other structures are unchecked, as are films of Sb, Bi and compounds.", "properties": {"work of adhesion": {"bar": "missed, with an error in a change of 1.30 J/m² where at most 0.45 was allowed, on 4 independent changes where 8 were needed", "least_change_taken_as_resolved": "1.5 J/m²"}}}, "caution": "Some of these results are doubtful; see the notes after them.", "work_of_adhesion_J_per_m2": null, "work_to_part_J_per_m2": null, "work_to_part_before_sides_relax_J_per_m2": null, "work_to_part_by_PET_MAD_J_per_m2": null, "given_back_as_sides_relax_J_per_m2": null, "contact_angle_degrees": null, "metal_surface_energy_J_per_m2": 0.3, "ceramic_surface_energy_mean_of_both_faces_J_per_m2": 3.9, "first_layer_above_highest_ceramic_atom_angstrom": 1.65, "first_layer_to_nearest_ceramic_atom": {"Sb–C": {"least_angstrom": 2.15, "mean_angstrom": 2.51, "film_atoms": 8, "film_atoms_near_the_least": 6, "near_means_within_angstrom": 0.35}, "Sb–Hf": {"least_angstrom": 2.88, "mean_angstrom": 3.03, "film_atoms": 8, "film_atoms_near_the_least": 8, "near_means_within_angstrom": 0.35}}, "in_the_top_angstrom_of_a_cell_of_the_bare_face": "1 C and 1 Hf, for the reconstruction under the film", "area_angstrom2": 121.3, "film_principal_strains": [-0.0066, -0.0592], "angle_as_laid_between_film_shortest_in_plane_bond_and_face_shortest_repeat_degrees": 15.8, "k_mesh": [3, 2, 1], "crystals": ["Sb is indexed in R-3m, with a = 4.328 Å, c = 11.344 Å, as DFT relaxed it. It started from the Crystallography Open Database's entry 9009655, which PET-MAD relaxed first."], "structure_relaxed_by_PET_MAD": {"cell_angstrom": [[-9.822, -4.63, 0.0], [6.548, -9.26, 0.0], [0.0, 0.0, 29.909]], "elements": ["C", "C", "C", "C", "C", "C", "C", "C", "Hf", "Hf", "Hf", "Hf", "Hf", "Hf", "Hf", "Hf", "C", "C", "C", "C", "C", "C", "C", "C", "Hf", "Hf", "Hf", "Hf", "Hf", "Hf", "Hf", "Hf", "C", "C", "C", "C", "C", "C", "C", "C", "Hf", "Hf", "Hf", "Hf", "Hf", "Hf", "Hf", "Hf", "C", "C", "C", "C", "C", "C", "C", "C", "Hf", "Hf", "Hf", "Hf", "Hf", "Hf", "Hf", "Hf", "C", "C", "C", "C", "C", "C", "C", "C", "Hf", "Hf", "Hf", "Hf", "Hf", "Hf", "Hf", "Hf", "Sb", "Sb", "Sb", "Sb", "Sb", "Sb", "Sb", "Sb", "Sb", "Sb", "Sb", "Sb", "Sb", "Sb", "Sb", "Sb", "Sb", "Sb", "Sb", "Sb", "Sb", "Sb", "Sb", "Sb", "Sb", "Sb", "Sb", "Sb", "Sb", "Sb", "Sb", "Sb", "Sb", "Sb", "Sb", "Sb", "Sb", "Sb", "Sb", "Sb", "Sb", "Sb", "Sb", "Sb", "Sb", "Sb", "Sb", "Sb"], "positions_angstrom": [[0.0, -11.576, 5.5], [-3.274, -6.946, 5.5], [-3.274, -2.316, 5.5], [0.0, -6.946, 5.5], [0.0, -2.316, 5.5], [-3.274, -11.576, 5.5], [3.274, -6.946, 5.5], [-6.548, -6.946, 5.5], [-6.548, -4.629, 5.58], [-3.274, -9.26, 5.58], [-3.274, -4.629, 5.58], [-0.0, -9.26, 5.58], [-0.0, -4.629, 5.58], [-3.274, -13.89, 5.58], [3.274, -9.26, 5.58], [-6.548, -9.26, 5.58], [-4.912, -4.63, 7.022], [-1.638, -9.26, 7.022], [-1.638, -4.63, 7.022], [1.637, -9.26, 7.022], [1.637, -4.63, 7.022], [-8.186, -4.63, 7.022], [4.911, -9.26, 7.022], [-4.912, -9.26, 7.022], [1.637, -11.575, 7.056], [-1.637, -6.945, 7.056], [-1.637, -2.314, 7.056], [1.637, -6.945, 7.056], [-8.185, -6.945, 7.056], [-1.637, -11.575, 7.056], [-4.911, -11.575, 7.056], [-4.911, -6.945, 7.056], [0.0, -11.576, 8.716], [-3.274, -6.945, 8.716], [-3.274, -2.315, 8.716], [0.0, -6.945, 8.716], [-0.0, -2.315, 8.716], [-3.274, -11.576, 8.716], [3.274, -6.945, 8.716], [-6.548, -6.945, 8.716], [-6.548, -4.63, 8.716], [-3.274, -9.26, 8.716], [-3.274, -4.63, 8.716], [0.0, -9.26, 8.716], [0.0, -4.63, 8.716], [0.0, 0.0, 8.716], [3.274, -9.26, 8.716], [3.274, -4.63, 8.716], [-4.925, -4.62, 10.401], [-1.653, -9.26, 10.437], [-1.634, -4.623, 10.409], [1.655, -9.262, 10.39], [1.655, -4.631, 10.397], [-8.178, -4.633, 10.435], [4.901, -9.273, 10.412], [-4.919, -9.263, 10.428], [1.642, -11.573, 10.288], [-1.657, -6.955, 10.402], [-1.634, -2.318, 10.308], [1.635, -6.954, 10.264], [1.642, -2.318, 10.32], [-1.645, -11.555, 10.424], [4.906, -6.947, 10.288], [-4.921, -6.943, 10.321], [0.002, -11.556, 11.922], [-3.305, -6.949, 11.914], [-3.267, -2.302, 12.002], [0.008, -6.945, 11.85], [0.033, -2.311, 12.03], [-3.304, -11.564, 11.936], [3.27, -6.953, 11.989], [-6.521, -6.928, 12.087], [-6.527, -4.568, 11.927], [-3.305, -9.242, 11.965], [-3.244, -4.619, 11.919], [0.018, -9.249, 11.908], [-0.011, -4.7, 11.937], [-3.273, -13.869, 11.882], [3.232, -9.26, 11.95], [-6.564, -9.305, 11.911], [-7.989, -20.395, 13.539], [-4.909, -16.15, 13.528], [-11.619, -17.676, 14.43], [-4.619, -22.345, 14.485], [-1.769, -20.852, 13.411], [-11.428, -21.236, 13.522], [-1.764, -25.414, 13.464], [1.702, -21.145, 13.443], [-4.928, -18.948, 14.452], [-11.982, -19.842, 16.36], [-9.469, -18.671, 16.158], [-2.608, -22.707, 16.613], [-0.766, -20.522, 16.404], [-8.272, -23.138, 14.668], [0.035, -23.176, 15.649], [-5.904, -24.484, 15.895], [-8.828, -19.82, 19.118], [-5.964, -16.926, 19.118], [-3.099, -14.032, 19.118], [-7.6, -23.871, 19.118], [-4.736, -20.977, 19.118], [-1.871, -18.084, 19.118], [-3.508, -25.029, 19.118], [-0.643, -22.135, 19.118], [-6.509, -19.241, 20.628], [-3.644, -16.347, 20.628], [-10.602, -18.084, 20.628], [-5.281, -23.292, 20.628], [-2.417, -20.399, 20.628], [-9.374, -22.135, 20.628], [-1.189, -24.45, 20.628], [1.676, -21.556, 20.628], [-4.19, -18.662, 22.899], [-11.147, -20.399, 22.899], [-8.283, -17.505, 22.899], [-2.962, -22.714, 22.899], [-0.097, -19.82, 22.899], [-7.055, -21.556, 22.899], [1.13, -23.871, 22.899], [-5.827, -25.608, 22.899], [-8.828, -19.82, 24.41], [-5.964, -16.926, 24.41], [-3.099, -14.032, 24.41], [-7.6, -23.871, 24.41], [-4.736, -20.977, 24.41], [-1.871, -18.084, 24.41], [-3.508, -25.029, 24.41], [-0.643, -22.135, 24.41]]}, "structure_relaxed_by_DFT": {"cell_angstrom": [[-9.822, -4.63, 0.0], [6.548, -9.26, 0.0], [0.0, 0.0, 29.909]], "elements": ["C", "C", "C", "C", "C", "C", "C", "C", "Hf", "Hf", "Hf", "Hf", "Hf", "Hf", "Hf", "Hf", "C", "C", "C", "C", "C", "C", "C", "C", "Hf", "Hf", "Hf", "Hf", "Hf", "Hf", "Hf", "Hf", "C", "C", "C", "C", "C", "C", "C", "C", "Hf", "Hf", "Hf", "Hf", "Hf", "Hf", "Hf", "Hf", "C", "C", "C", "C", "C", "C", "C", "C", "Hf", "Hf", "Hf", "Hf", "Hf", "Hf", "Hf", "Hf", "C", "C", "C", "C", "C", "C", "C", "C", "Hf", "Hf", "Hf", "Hf", "Hf", "Hf", "Hf", "Hf", "Sb", "Sb", "Sb", "Sb", "Sb", "Sb", "Sb", "Sb", "Sb", "Sb", "Sb", "Sb", "Sb", "Sb", "Sb", "Sb", "Sb", "Sb", "Sb", "Sb", "Sb", "Sb", "Sb", "Sb", "Sb", "Sb", "Sb", "Sb", "Sb", "Sb", "Sb", "Sb", "Sb", "Sb", "Sb", "Sb", "Sb", "Sb", "Sb", "Sb", "Sb", "Sb", "Sb", "Sb", "Sb", "Sb", "Sb", "Sb"], "positions_angstrom": [[0.0, -11.576, 5.5], [-3.274, -6.946, 5.5], [-3.274, -2.316, 5.5], [0.0, -6.946, 5.5], [0.0, -2.316, 5.5], [-3.274, -11.576, 5.5], [3.274, -6.946, 5.5], [-6.548, -6.946, 5.5], [-6.548, -4.629, 5.58], [-3.274, -9.26, 5.58], [-3.274, -4.629, 5.58], [-0.0, -9.26, 5.58], [-0.0, -4.629, 5.58], [-3.274, -13.89, 5.58], [3.274, -9.26, 5.58], [-6.548, -9.26, 5.58], [-4.912, -4.63, 7.022], [-1.638, -9.26, 7.022], [-1.638, -4.63, 7.022], [1.637, -9.26, 7.022], [1.637, -4.63, 7.022], [-8.186, -4.63, 7.022], [4.911, -9.26, 7.022], [-4.912, -9.26, 7.022], [1.637, -11.575, 7.056], [-1.637, -6.945, 7.056], [-1.637, -2.314, 7.056], [1.637, -6.945, 7.056], [-8.185, -6.945, 7.056], [-1.637, -11.575, 7.056], [-4.911, -11.575, 7.056], [-4.911, -6.945, 7.056], [0.0, -11.576, 8.716], [-3.274, -6.945, 8.716], [-3.274, -2.315, 8.716], [0.0, -6.945, 8.716], [0.0, -2.315, 8.716], [-3.274, -11.576, 8.716], [3.274, -6.945, 8.716], [-6.548, -6.945, 8.716], [-6.548, -4.63, 8.716], [-3.274, -9.26, 8.716], [-3.274, -4.63, 8.716], [0.0, -9.26, 8.716], [0.0, -4.63, 8.716], [0.0, 0.0, 8.716], [3.274, -9.26, 8.716], [3.274, -4.63, 8.716], [-4.926, -4.619, 10.391], [-1.646, -9.259, 10.423], [-1.634, -4.621, 10.405], [1.654, -9.265, 10.384], [1.656, -4.633, 10.39], [-8.176, -4.638, 10.41], [4.903, -9.276, 10.4], [-4.914, -9.261, 10.405], [1.632, -11.57, 10.275], [-1.652, -6.951, 10.389], [-1.638, -2.324, 10.302], [1.63, -6.96, 10.259], [1.646, -2.313, 10.306], [-1.641, -11.556, 10.394], [4.914, -6.952, 10.292], [-4.906, -6.944, 10.329], [-0.001, -11.574, 11.9], [-3.308, -6.967, 11.915], [-3.253, -2.302, 12.003], [0.014, -6.947, 11.849], [0.025, -2.314, 12.04], [-3.312, -11.556, 11.922], [3.284, -6.944, 12.01], [-6.535, -6.93, 12.091], [-6.519, -4.56, 11.916], [-3.295, -9.247, 11.934], [-3.253, -4.604, 11.923], [0.002, -9.256, 11.908], [-0.005, -4.71, 11.923], [-3.258, -13.88, 11.871], [3.228, -9.275, 11.946], [-6.555, -9.311, 11.882], [-7.977, -20.383, 13.538], [-4.91, -16.064, 13.542], [-11.695, -17.645, 14.476], [-4.665, -22.349, 14.52], [-1.773, -20.926, 13.417], [-11.418, -21.289, 13.527], [-1.797, -25.396, 13.461], [1.722, -21.213, 13.445], [-4.918, -18.803, 14.487], [-11.896, -19.844, 16.364], [-9.506, -18.44, 16.223], [-2.634, -22.757, 16.573], [-0.796, -20.482, 16.439], [-8.28, -23.188, 14.676], [0.051, -23.112, 15.642], [-5.934, -24.488, 15.936], [-8.844, -19.809, 19.062], [-5.98, -16.915, 19.062], [-3.115, -14.021, 19.062], [-7.617, -23.861, 19.062], [-4.752, -20.967, 19.062], [-1.887, -18.073, 19.062], [-3.524, -25.018, 19.062], [-0.659, -22.124, 19.062], [-6.525, -19.23, 20.572], [-3.66, -16.336, 20.572], [-10.618, -18.073, 20.572], [-5.298, -23.282, 20.572], [-2.433, -20.388, 20.572], [-9.39, -22.124, 20.572], [-1.205, -24.439, 20.572], [1.66, -21.546, 20.572], [-4.206, -18.652, 22.843], [-11.164, -20.388, 22.843], [-8.299, -17.494, 22.843], [-2.978, -22.703, 22.843], [-0.114, -19.809, 22.843], [-7.071, -21.546, 22.843], [1.114, -23.861, 22.843], [-5.843, -25.597, 22.843], [-8.844, -19.809, 24.353], [-5.98, -16.915, 24.353], [-3.115, -14.021, 24.353], [-7.617, -23.861, 24.353], [-4.752, -20.967, 24.353], [-1.887, -18.073, 24.353], [-3.524, -25.018, 24.353], [-0.659, -22.124, 24.353]]}, "notes_on_the_results": {"warnings": ["The first layer's atoms have moved sideways against one another by 1.0 Å in rms, so that layer has turned or rearranged under the rest of the film, and the results are for that structure.", "The film wasn't laid on the reconstruction whose surface energy is given, but on a costlier one. On the lower one its height, its structure and any barrier could differ a good deal.", "In every placing that PET-MAD tried, some atom left its layer, so this interface is not abrupt."], "why_null": "Values of work_of_adhesion_J_per_m2, work_to_part_J_per_m2, work_to_part_before_sides_relax_J_per_m2, work_to_part_by_PET_MAD_J_per_m2, given_back_as_sides_relax_J_per_m2 and contact_angle_degrees that aren't known to be sound are left out."}, "run_times": ["search of a film's placings with PET-MAD (128 atoms): 243 s on 16 vCPUs (AMD EPYC).", "r²SCAN+rVV10 relaxation of a slab, 6 runs (48 to 128 atoms): 42 to 1,063 s each on 16 vCPUs (AMD EPYC)."]}